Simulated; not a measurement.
{"formula": "CaP4O11", "space_group": "Cmce", "property": "point defect", "of": {"defect": "Mg on Ca's site"}, "method": {"name": "r²SCAN supercell at one k-point, searched from several starting structures in PBEsol, corrected for its size, and set against HSE06's band edges", "program": "VASP 6.6.1, with our DFT code for the band edges and the permittivity, and pydefect 0.10.1 for the correction"}, "notes": ["Charges from +2 to −2 were calculated, in a supercell of 128 atoms whose images lie 12.2 Å apart. There, at one mean-value k-point, away from Γ, VASP relaxed 15 defect structures with PBEsol, and then, with r²SCAN, the best at each charge that the defect held. A relaxation stops, often at its first step in the second functional, once it is predicted to gain under 4 meV more in the first or 8 meV in the second, and that gain is counted. One that runs out of steps may have up to 50 meV left. The size correction (after Kumagai and Oba) uses a static permittivity of 3.9 to 5.7 by axis.", "O₂ is taken as no richer than at 1000 K and 1 bar, and all else is at 0 K.", "An electron that might trap itself beside it wasn't sought. Only the nearest neighbours are listed, so longer bonds may be left out. HSE06 often makes so wide a gap too narrow, by a few tenths of an eV or, in the widest, by over 2 eV, so levels may lie further from one edge or both than is given, and one just inside the true gap may be missed. The edges' error also passes into the formation energies of charged states, and of those with a shallow or localised carrier.", "The remaining notes are on the crystal's structure and ground state.", "The gap in r²SCAN is typically 20 to 30% too narrow, by our tests."], "caution": "Some of these results are doubtful; see the notes after them.", "structure": {"cell": {"a": 12.715, "b": 12.182, "c": 12.708}, "sites": [["Ca", "8f", 0, 0.2335, 0.0281], ["P", "8d", 0.1792, 0, 0], ["P", "8f", 0, 0.094, 0.2876], ["P", "16g", 0.1736, 0.0619, 0.6622], ["O", "8e", 0.25, 0.3905, 0.25], ["O", "8f", 0, 0.1339, 0.3969], ["O", "8f", 0, 0.1667, 0.1958], ["O", "16g", 0.0979, 0.0096, 0.2697], ["O", "16g", 0.1251, 0.1047, 0.9788], ["O", "16g", 0.1266, 0.1502, 0.601], ["O", "16g", 0.2386, 0.0238, 0.403]], "relaxed_in": "r²SCAN", "starting_structure": "a calculated one from the Materials Project"}, "values": {"host_band_gap_eV": 7.4, "stable_charges": [0], "transition_levels": [], "formation_energy_with_fermi_level_at_valence_band_top_eV": {"0": 0.29}, "formation_energy_with_fermi_level_in_mid_gap_eV": 0.29, "growth_for_these_energies": {"favours_the_defect": "most", "chemical_potentials_from_elements_at_0_K_eV": {"Mg": -7.7, "Ca": -8.93}, "in_equilibrium_with": ["solid MgP₄O₁₁ from the Materials Project"]}}, "ground_state": {"method": "r²SCAN", "program": "our DFT code", "energy_above_hull_meV_per_atom": 0, "magnetic_order": "none"}, "notes_on_the_results": {"notes": ["Aligned by the mean electrostatic potential, HSE06's valence-band top lies 0.85 eV below r²SCAN's, and its conduction-band bottom 0.32 eV above r²SCAN's, whose gap is 6.23 eV with the supercell's settings. Unless it is said below, a deep level stays put while those edges move, so its depth changes by that edge's shift.", "At a charge of 0, it has 6 O at 2.03 to 2.18 Å, where Ca had 6 O at 2.28 to 2.34 Å. At a charge of +1 the defect has the localised hole. It is shared by two O, which close from 2.61 to 2.42 Å and hold 67% and 28% of its orbital.", "The following capture's numbers are only for information, and aren't settled, since the energy of one of its two charges isn't. At a charge of +1 the defect can capture an electron from the conduction-band bottom, which frees 5.88 eV. The atoms then move, by 4.3 amu^½ Å in mass-weighted distance, and give 1.64 eV to phonons, so the emission peaks at 4.24 eV. Of that relaxation, 0.37 eV is the correction for the cell's size, mostly for the ions' polarisation beyond it. The motion and its forces are only those within the cell. By the forces that set off that motion, the phonons' mean energy is 85 meV, and so the Huang–Rhys factor is 19. That makes the band 0.88 eV wide at half its height in the cold, and 0.91 eV at 300 K. The two states' parabolas cross 2.7 eV up, which is the classical barrier to capture without light. Any error in HSE06's gap passes into these energies.", "A hole traps itself beside it by 1.52 eV, and in the perfect crystal by 1.38 eV, so the defect hardly binds it, and the energy and levels at a charge of +1 aren't counted.", "These numbers aren't settled, and are only for information. With the Fermi level at the valence-band top, the formation energy came out at −1.23 eV at a charge of +1. A localised carrier's energy is from an orbital of the distorted cell without it, and moves with its band edge from r²SCAN to HSE06. Counted from the valence-band top, the runs put the level (+1/0) at 1.52 eV."], "on_the_method": {"known_error": "This sort of defect wasn't checked systematically, but donors' levels deeper than 0.1 eV were 0.4 eV from measured ones on average, and anion vacancies' 0.6 eV; formation energies were 0.5 eV off for Schottky and Frenkel pairs, nearly all in halides, and a like calculation of neutral oxygen vacancies was 0.8 eV off."}}, "run_times": {"this_property": ["Our DFT code, r²SCAN single point (64 atoms, 16 k-points): 17 s on 16 vCPUs (Intel Xeon).", "Our DFT code, HSE06 single point with band energies (64 atoms, 8 k-points, bands at 1 k-point): 4.5 min on 32 vCPUs (Intel Xeon).", "Our DFT code, r²SCAN single point with band energies (64 atoms, 32 k-points, bands at 4 k-points): 11 s on 16 vCPUs (AMD EPYC).", "Our DFT code, r²SCAN DFPT Γ-point phonons, permittivity and Born charges with their ground state (64 atoms, 16 k-points, further k-points of its own for the field's response): 9.6 min on 16 vCPUs (Intel Xeon).", "pydefect, finite-size charge corrections, 21 runs: 2 to 5 s each on 4 vCPUs (AMD EPYC), summing to 63 s.", "Its runs, timed or not, include those on the perfect crystal, and any on an element, but not those behind its hull of competing phases."]}}